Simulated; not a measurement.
{"formula": "PdGeF6", "space_group": "R-3", "property": "electric field gradients and quadrupole couplings", "method": {"name": "r²SCAN", "program": "dft", "known_error": "In our tests on 74 crystals, none a known magnet or with a U, 83 quadrupole couplings lay typically 10% from the measured ones, but small ones can be far off, and in four salts with nearly degenerate d orbitals Fe's Mössbauer splittings were mostly 1.6 to 3 times too large."}, "notes": ["The gradients are for atoms at rest. Vzz is the tensor's principal value of largest size. A coupling is the size of eQVzz/h, for the isotope's tabulated quadrupole moment Q (Stone, IAEA, INDC(NDS)-0833, 2021).", "The gradients are those of the magnetic state, whose order, uneven filling of the orbitals or slight distortion can give a site a gradient or an asymmetry that the structure's symmetry forbids. Where it makes a site's atoms differ, the largest is given. An NQR line leaves out the hyperfine field of that order, which would split it.", "The remaining notes are on the crystal's structure and ground state.", "r²SCAN can choose the wrong magnetic order, or give one to a crystal that really has none."], "caution": "The crystal's structure or ground state is in some doubt; see the notes after the results.", "structure": {"cell": {"a": 5.009, "c": 13.786}, "sites": [["Pd", "3a", 0, 0, 0], ["Ge", "3b", 0, 0, 0.5], ["F", "18f", -0.0012, 0.2935, 0.5754]], "relaxed_in": "r²SCAN", "starting_structure": "a calculated one, made by putting other elements into a structure from the Materials Project or the Crystallography Open Database and relaxing it with the learned potential PET-OMat"}, "values": {"sites": {"Pd": {"Vzz_1e21_V_per_m2": null}, "Ge": {"Vzz_1e21_V_per_m2": -0.35, "asymmetry": 0.0, "Vzz_axis": "along c", "isotope": "73Ge", "quadrupole_coupling_size_MHz": 1.67, "highest_NQR_line_MHz": 0.278}, "F": {"Vzz_1e21_V_per_m2": 15.9, "asymmetry": 0.32}}}, "ground_state": {"method": "r²SCAN", "program": "dft", "energy_above_hull_meV_per_atom": 0, "magnetic_order": "antiferromagnetic"}, "notes_on_the_results": {"notes": ["In 10²¹ V/m², Vzz comes out as −0.28 (asymmetry 0.00) at Pd. That isn't given as a value, since it's what is left of large parts that cancel, on which our codes have disagreed.", "By Löwdin's projections, Ge's p orbital along the axis of Vzz holds 0.46 electrons, and the two across it 0.45 each on average. These counts move charge from anions to cations, so they compare only between sites with like neighbours, and to about 0.03 electron. In our tests an imbalance of under 0.2 electron followed the gradient poorly.", "The remaining notes are on the crystal's structure and ground state.", "Without a U, the gap in r²SCAN of a compound with moments on an open d shell can be several times too narrow."]}, "run_times": {"this_property": ["r²SCAN single point with electric field gradients (16 atoms, 256 k-points, spin-polarised): 11 s on 16 vCPUs (AMD EPYC).", "r²SCAN single point (16 atoms, 256 k-points, spin-polarised): 16 s on 16 vCPUs (AMD EPYC).", "Together these used 7.2 vCPU-minutes."]}}